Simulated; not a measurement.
{"formula": "K2MnPO3F4", "space_group": "P2_1/c", "property": "magnetic ordering temperature, exchange couplings and magnons", "method": {"name": "r²SCAN+U (U = 1.7 eV on Mn) fit to collinear orders' energies, with a classical Monte Carlo", "program": "The DFT code and UppASD 6.0.2", "known_error": "On oxides and fluorides with a U it was mostly too low, and came within a quarter of the measured ordering temperature for 7 of 9 in our first test but only 1 of 11 in a second, where it gave 0.1 to 2 times the measured one, and it was far too high for a ferromagnetic iodide."}, "notes": ["These values belong to the calculated collinear order, which may well not be the real one, and another order would have others.", "The couplings are from the energies of collinear orders, with the relaxed crystal held. 15 runs were made, in cells of up to 88 atoms. The k-meshes have 8 to 16 points.", "The magnons are from linear spin-wave theory without anisotropy.", "The Curie–Weiss temperature is much rougher than an ordering temperature, and can have the wrong sign where couplings compete.", "A coupling's neighbours are the number of such pairs that an atom of its first site has, on average.", "With the same couplings, quantum spins S would have mean-field and Curie–Weiss temperatures (S + 1)/S times as large as these classical ones.", "With a U the couplings and magnons may still be too strong. Classical spins order too low, which can hide that in the temperature.", "An element's sites are numbered as they come in the structure.", "The remaining notes are on the crystal's structure and ground state.", "In our tests on five chlorides and bromides, the gap in r²SCAN with a U was up to 1.5 eV too narrow. We have tested no fluoride, whose gap may be several eV too narrow.", "r²SCAN+U can choose the wrong magnetic order, or give one to a crystal that really has none."], "caution": "Some of these results are doubtful; see the notes after them.", "values": {"neel_temperature_K": null, "mean_field_temperature_K": 62, "curie_weiss_temperature_K": -63, "model_keeps_the_order": true, "magnon_bandwidth_meV": 8.0, "fastest_magnon_speed_km_per_s": 4.6, "slowest_magnon_speed_km_per_s": 0.11, "mean_spins_with_what_they_induce_μB": {"Mn1": 4.0, "Mn2": 4.0}, "chief_couplings": [{"pair": "Mn1–Mn2", "distance_Å": 3.75, "neighbours": 2, "spins": "opposed", "J_meV": -8.1}, {"pair": "Mn1–Mn2", "distance_Å": 6.95, "neighbours": 2, "spins": "parallel", "J_meV": 0.0}, {"pair": "Mn1–Mn1", "distance_Å": 6.78, "neighbours": 2, "spins": "parallel", "J_meV": 0.0}, {"pair": "Mn1–Mn1", "distance_Å": 7.5, "neighbours": 2, "spins": "parallel", "J_meV": -0.03}, {"pair": "Mn2–Mn2", "distance_Å": 7.5, "neighbours": 2, "spins": "parallel", "J_meV": -0.03}]}, "structure": {"cell": {"a": 6.78, "b": 7.499, "c": 13.894, "beta": 104.52}, "sites": [["K", "4e", 0.1038, 0.3405, 0.2538], ["K", "4e", 0.4897, 0.251, 0.558], ["Mn", "2a", 0, 0, 0], ["Mn", "2c", 0, 0, 0.5], ["P", "4e", 0.2911, 0.7393, 0.154], ["O", "4e", 0.1468, 0.6026, 0.6259], ["O", "4e", 0.2675, 0.5997, 0.0715], ["O", "4e", 0.3015, 0.6721, 0.2557], ["F", "4e", 0.1134, 0.0558, 0.3964], ["F", "4e", 0.0943, 0.254, 0.0667], ["F", "4e", 0.2332, 0.5026, 0.4546], ["F", "4e", 0.4917, 0.1809, 0.8463]], "relaxed_in": "r²SCAN+U (U = 1.7 eV on Mn)", "starting_structure": "a measured one from the Crystallography Open Database"}, "ground_state": {"method": "r²SCAN+U", "program": "dft", "energy_above_hull_meV_per_atom": 0, "magnetic_order": "antiferromagnetic"}, "notes_on_the_results": {"notes": ["They are fitted to E = −Σ J e·e over pairs of unit vectors, so a positive J favours parallel spins. There are 6 couplings, out to 7.5 Å, which take in those of longer bonds. Of the couplings, 1 is too small to tell from none, and taken as none. The fit misses the energies by 0.00 meV per spin, where those energies span 16 meV per spin.", "All of one atom's couplings add up to: Mn1 +16.1, Mn2 +16.1 meV. In such a sum each counts as positive where it favours this order. In the model, parallel spins lie 16 meV per spin above this order, with the structure held.", "In the model this order is stable against every small turn, so no spiral, canting or other order lies lower.", "In a classical Monte Carlo (UppASD) it orders at 2.6 K, against 62 K in mean field. Its couplings of over a twentieth of the strongest join the spins only into chains. The Monte Carlo's figure then rests on what little holds the order together, and on the shape of the sample that was simulated, so it isn't given as a value. Whether and where the real crystal orders would also depend on quantum fluctuations and on the anisotropy, which is left out.", "The remaining notes are on the crystal's structure and ground state.", "The crystal's relaxation moved far from the starting structure."]}, "run_times": {"this_property": ["r²SCAN+U single point, 15 runs (spin-polarised): from 21 s (44 atoms, 16 k-points) to 75 s (88 atoms, 12 k-points) on 16 vCPUs, summing to 11 min.", "UppASD, classical Heisenberg Monte Carlo temperature scan with the model's ground state and spin waves (4 spins and 14 couplings per cell, supercells of some thousands of spins): 19 s on 16 vCPUs (AMD EPYC).", "Together these used 3.1 vCPU-hours."]}}